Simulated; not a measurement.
{"formula": "RbKAl2Si2", "space_group": "P4mm", "property": "relaxed structure and formation energy", "method": {"name": "r²SCAN", "program": "dft", "known_error": "On alloys and other crystals with few anions or none in our tests, it missed measured formation enthalpies by 0.05 eV per atom and volumes by 1.5% on average. Its competing phases and elements may have used any of our builds. Put on one zero, their energies agreed within 0.13 meV per atom in nine of ten, but about one magnetic run in fifty ended in another state."}, "notes": ["A learned potential took the relaxation's first steps, and DFT finished it. No distortion of lower symmetry was looked for, except any that an order of spins or orbitals brings, so the crystal may be unstable against one.", "The hull is built from a list of measured and predicted phases of these elements, in the same method. Most of those were relaxed by a learned potential and then loosely by DFT, which in a few left the potential's cell as it was.", "The states at the Fermi level are averaged over about 0.1 eV.", "A label such as Si1 counts that element's sites, in the structure's order.", "Our list of phases has no other structure of this formula, so none was compared."], "structure": {"cell": {"a": 4.267, "c": 8.629}, "sites": [["Rb", "1a", 0, 0, 0], ["K", "1b", 0.5, 0.5, 0.3124], ["Al", "2c", 0.5, 0, 0.6427], ["Si", "1a", 0, 0, 0.4718], ["Si", "1b", 0.5, 0.5, 0.8113]], "relaxed_in": "r²SCAN", "before_relaxation": {"source": "a calculated one from the Open Quantum Materials Database", "space_group": "P4mm", "cell": {"a": 4.291, "c": 8.645}, "sites": [["Rb", "1a", 0, 0, 0], ["K", "1b", 0.5, 0.5, 0.3157], ["Al", "2c", 0.5, 0, 0.6436], ["Si", "1a", 0, 0, 0.4712], ["Si", "1b", 0.5, 0.5, 0.8131]]}}, "values": {"formation_energy_eV_per_atom": -0.133, "energy_above_hull_meV_per_atom": 2, "cohesive_energy_eV_per_atom": 3.15, "band_gap_eV": 0.0, "states_at_fermi_level_per_eV_per_atom": 0.15, "unenhanced_sommerfeld_coefficient_mJ_per_K2_per_mol_of_atoms": 0.35, "density_g_per_cm3": 2.48, "volume_Å3_per_atom": 26.18, "magnetic_order": "none", "dimensions_of_bonding": 3, "is_polar": true, "nearest_neighbours_Å": {"Al–Si": 2.58, "K–Si": 3.32, "Rb–Si": 3.43}, "neighbours": {"Rb": "5 Si (4 at 3.43 and 1 at 4.07 Å), 4 Al at 3.75 Å, 4 K at 4.05 Å and 4 Rb at 4.27 Å [1 more Si at 4.56 Å]", "K": "4 Si at 3.32 Å, 4 Al at 3.56 Å and 4 Rb at 4.05 Å", "Al": "4 Si (2 at 2.58 and 2 at 2.59 Å), 4 Al at 3.02 Å, 2 K at 3.56 Å and 2 Rb at 3.75 Å", "Si1": "4 Al at 2.59 Å, 4 K at 3.32 Å and 1 Rb at 4.07 Å [1 more Rb at 4.56 Å]", "Si2": "4 Al at 2.58 Å and 4 Rb at 3.43 Å"}, "lowest_mixture_of_other_formulas": [{"formula": "KAlSi", "space_group": "P4/nmm", "share_of_atoms": 0.5, "formation_energy_eV_per_atom": -0.155, "structure_is_by_analogy": true}, {"formula": "RbAlSi", "space_group": "P4/nmm", "share_of_atoms": 0.5, "formation_energy_eV_per_atom": -0.115, "structure_is_by_analogy": true}], "energy_above_that_mixture_meV_per_atom": 2}, "notes_on_the_results": {"notes": ["The formation energy is relative to bcc Rb, bcc K, fcc Al and diamond Si.", "No moments survive from a start with parallel spins.", "It has no gap, as the valence and conduction bands overlap, by at least 0.35 eV."]}, "run_times": {"relaxation_and_ground_state": ["The learned potential PET-MAD, first guess at the structure, which DFT may not use (6 atoms): 14 s on 4 vCPUs (AMD EPYC).", "r²SCAN single point, 4 runs (6 atoms): from 7 s (192 k-points, light settings) to 12 s (512 k-points) on 4 vCPUs (Intel Xeon), summing to 37 s.", "r²SCAN relaxation (6 atoms, 216 k-points, 6 steps): 17 s on 4 vCPUs (Intel Xeon).", "r²SCAN single point with band energies, 3 runs (6 atoms, 294 k-points): from 11 s (bands at 16 k-points) to 17 s (bands at 148 k-points) on 4 vCPUs (Intel Xeon), summing to 43 s.", "r²SCAN single point with band energies (6 atoms, 294 k-points, bands at 424 k-points): 8 s on 16 vCPUs (Intel Xeon).", "Together these used 9.5 vCPU-minutes."]}}